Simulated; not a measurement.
{"subject": "Segregation of Ta to the coincidence interface of Mo(110) with N-terminated wurtzite AlN(000-1)", "series": ["Guests at the coincidence interface of Mo(110) with N-terminated wurtzite AlN(000-1), in which the guest changes", "Ta at the interfaces of Mo (bcc), in which the other material or the faces that meet changes"], "method": "Plane-wave PAW r²SCAN, at a cutoff of 510 eV, with no spin–orbit coupling, zero-point energy or entropy. The periodic cell has 152 sites and one guest for every 0.84 nm² of the interface, 8.2 Å from its images. Its size is fixed, and its second interface, whose atoms are held, is 13.3 Å away across the Mo. The learned potential PET-MAD proposed forms at the interface from 27 starts. r²SCAN relaxed 7 of those forms, mostly the likeliest to be lowest. The perfect crystal, in a cell of 128 sites, was searched likewise. The starts had the guest both on sites and in holes, and an atom that it replaces goes to the perfect crystal. A guest beside a vacancy wasn't tried, and a large one may lie lower there. Nor was it tried on the sites of the AlN or inside that, where it may lie lower. Relaxations ran to 0.015 eV/Å, looser than the program's default, on 5 k-points with a Gaussian smearing of 0.25 eV. Each energy is a single point on 30 k-points, at a smearing of 0.15 eV, with a search for lower electronic states, extrapolated to no smearing. In those the program solves a few k-points and interpolates to the rest, which isn't its default, and the search's trials take a coarser mesh. The other cells' meshes are about as dense. The other methods are such single points on r²SCAN's lowest structures, scaled to their own volume of Mo: PBEsol (480 eV, lengths × 0.9932) and RPBE (480 eV, lengths × 1.008). Neighbours are an element's atoms up to 1.25 times as far as its nearest. A segregation energy is a form's energy less that of the guest's lowest form in the perfect crystal, so a negative one means that the interface binds it. Whether the guest would dissolve or precipitate isn't tested.", "known_errors": "In our tests on 6 cases at interfaces, twice the area moved the lowest segregation energy by 0.04 eV on average (8% of the mean size, and at most 0.11 eV), and the change in the work of separation by 0.07 eV on average (8% of the mean size, and at most 0.18 eV). Harder searches on other potentials found a form over 0.05 eV lower, in the bulk or at the interface, in none of 20 random cases, and on the faces in 4 of 20. None of those tests had a compound wire or SiO2. ", "lab_check": "Too few measurements could be compared to pass or fail our segregation energies at interfaces. Against the only one, a loosely measured enthalpy at Al's interface with Al₂O₃, r²SCAN bound the guest too weakly, by 57% of the measured size.", "clean_interface": {"method": "r²SCAN", "surface_cells_of_wire_and_partner": [6, 5], "angle_between_their_shortest_lattice_vectors_deg": 19.5, "wire_strain_percent": 0, "partner_principal_strains_percent": [1.4, -0.6], "wire_thickness_A": 13.3, "partner_thickness_A": 10.4, "wire_atoms_in_a_full_layer": 12, "wire_atoms_added_at_the_interface": 0, "wires_outer_layers": [{"atoms": 12, "spacing_from_the_partners_first_layer_A": 2.01}], "pairs_across_the_interface": {"Mo-Al": {"shortest_A": 2.73, "within_3.3_A": {"pairs_per_nm2": 21.4, "mean_A": 2.97}}, "Mo-N": {"shortest_A": 2.14, "within_2.7_A": {"pairs_per_nm2": 21.4, "mean_A": 2.39}}}, "work_of_separation_J_m2": 4.03, "work_of_parting_one_layer_within_the_wire_J_m2": 5.54, "found_by": "learned potentials' searches over translations and the number of the wire's atoms, with the lowest forms relaxed in r²SCAN. The orientation and termination were chosen, and the interface was kept sharp."}, "in_the_perfect_crystal": [{"form": "in place of Mo", "r²SCAN": {"site_without_the_guest": {"neighbours": "14 Mo at a mean 2.91 Å", "Voronoi_volume_A3": 15.6}, "guest_to_neighbours_A": {"Mo": [2.75, 2.75, 2.75, 2.75, 2.75, 2.75, 2.75, 2.75, 3.15, 3.15, 3.15, 3.15, 3.15, 3.15]}, "guest_Voronoi_volume_A3": 15.9, "largest_move_of_the_host_A": 0.02, "guest_Bader_charge_e": 0.61, "guest_Hirshfeld_moment_muB": 0.0}, "PBEsol": {"guest_Hirshfeld_moment_muB": 0.0}, "RPBE": {"guest_Hirshfeld_moment_muB": 0.0}}], "at_the_interface": [{"form": "in place of Mo, 1.0 Å from the plane", "such_places_per_nm2": 2.37, "r²SCAN": {"site_without_the_guest": {"neighbours": "2 N at a mean 2.50 Å, 10 Mo at a mean 2.88 Å and 2 Al at a mean 3.09 Å", "Voronoi_volume_A3": 14.8}, "guest_to_neighbours_A": {"N": [2.3, 2.45], "Mo": [2.72, 2.73, 2.78, 2.8, 2.8, 2.81, 3.11, 3.15, 3.17, 3.19], "Al": [2.77, 3.31]}, "guest_Voronoi_volume_A3": 14.9, "largest_move_of_the_host_A": 0.07, "guest_Bader_charge_e": 0.92, "guest_Hirshfeld_moment_muB": 0.0, "segregation_energy_eV": -0.2}, "PBEsol": {"guest_Hirshfeld_moment_muB": 0.0}, "RPBE": {"guest_Hirshfeld_moment_muB": 0.0}}, {"form": "in place of Mo, 1.0 Å from the plane", "such_places_per_nm2": 2.37, "r²SCAN": {"site_without_the_guest": {"neighbours": "2 N at a mean 2.58 Å, 10 Mo at a mean 2.89 Å and 3 Al at a mean 3.22 Å", "Voronoi_volume_A3": 15.0}, "guest_to_neighbours_A": {"N": [2.24, 2.6], "Mo": [2.7, 2.71, 2.8, 2.81, 2.81, 2.86, 3.09, 3.17, 3.24, 3.24], "Al": [2.88, 3.1, 3.4]}, "guest_Voronoi_volume_A3": 15.1, "largest_move_of_the_host_A": 0.09, "guest_Bader_charge_e": 0.93, "guest_Hirshfeld_moment_muB": 0.0, "segregation_energy_eV": -0.19}}, {"form": "in place of Mo, 1.0 Å from the plane", "such_places_per_nm2": 2.37, "r²SCAN": {"site_without_the_guest": {"neighbours": "2 N at a mean 2.47 Å, 9 Mo at a mean 2.85 Å and 1 Al at a mean 2.73 Å", "Voronoi_volume_A3": 14.8}, "guest_to_neighbours_A": {"N": [2.36, 2.39], "Mo": [2.67, 2.72, 2.75, 2.76, 2.78, 2.86, 3.12, 3.14, 3.23], "Al": [2.72]}, "guest_Voronoi_volume_A3": 14.9, "largest_move_of_the_host_A": 0.08, "guest_Bader_charge_e": 0.91, "guest_Hirshfeld_moment_muB": 0.0, "segregation_energy_eV": -0.14}}, {"form": "in place of Mo, 1.0 Å from the plane", "such_places_per_nm2": 2.37, "r²SCAN": {"site_without_the_guest": {"neighbours": "1 N at a mean 2.14 Å and 10 Mo at a mean 2.88 Å", "Voronoi_volume_A3": 15.0}, "guest_to_neighbours_A": {"N": [2.07], "Mo": [2.72, 2.74, 2.77, 2.77, 2.77, 2.85, 3.04, 3.13, 3.18, 3.25]}, "guest_Voronoi_volume_A3": 15.4, "largest_move_of_the_host_A": 0.04, "guest_Bader_charge_e": 0.94, "guest_Hirshfeld_moment_muB": 0.0, "segregation_energy_eV": -0.1}}, {"form": "in place of Mo, 1.0 Å from the plane", "such_places_per_nm2": 2.37, "r²SCAN": {"site_without_the_guest": {"neighbours": "1 N at a mean 2.19 Å, 9 Mo at a mean 2.84 Å and 3 Al at a mean 3.22 Å", "Voronoi_volume_A3": 15.1}, "guest_to_neighbours_A": {"N": [2.11], "Mo": [2.71, 2.72, 2.75, 2.76, 2.79, 2.85, 3.13, 3.13, 3.22, 3.31]}, "guest_Voronoi_volume_A3": 15.4, "largest_move_of_the_host_A": 0.05, "guest_Bader_charge_e": 0.87, "guest_Hirshfeld_moment_muB": 0.0, "segregation_energy_eV": -0.04}}, {"form": "in place of Mo, 1.0 Å from the plane (the tightest site)", "such_places_per_nm2": 2.37, "r²SCAN": {"site_without_the_guest": {"neighbours": "2 N at a mean 2.46 Å, 10 Mo at a mean 2.87 Å and 1 Al at a mean 2.76 Å", "Voronoi_volume_A3": 14.7}, "guest_to_neighbours_A": {"N": [2.4, 2.42], "Mo": [2.68, 2.7, 2.75, 2.77, 2.83, 2.85, 3.03, 3.12, 3.15, 3.18], "Al": [2.77]}, "guest_Voronoi_volume_A3": 15.0, "largest_move_of_the_host_A": 0.09, "guest_Bader_charge_e": 0.88, "guest_Hirshfeld_moment_muB": 0.0, "segregation_energy_eV": 0.01}}, {"form": "in place of Mo, 3.2 Å from the plane (the roomiest site)", "such_places_per_nm2": 2.37, "r²SCAN": {"site_without_the_guest": {"neighbours": "14 Mo at a mean 2.90 Å", "Voronoi_volume_A3": 15.6}, "guest_to_neighbours_A": {"Mo": [2.73, 2.74, 2.74, 2.74, 2.75, 2.75, 2.79, 2.8, 3.08, 3.09, 3.15, 3.16, 3.16, 3.18]}, "guest_Voronoi_volume_A3": 15.9, "largest_move_of_the_host_A": 0.03, "guest_Bader_charge_e": 0.62, "guest_Hirshfeld_moment_muB": 0.0, "segregation_energy_eV": 0.09}}], "lowest_form": {"segregation_energy_eV": {"r²SCAN": -0.2, "PBEsol": -0.2, "RPBE": -0.17}, "agreement": "The methods agree on the sign. In r²SCAN, PBEsol and RPBE the interface binds the guest. They span 0.03 eV, or 15% of the largest."}, "cohesion": {"method": "The cell is parted between its two materials by 13 Å of vacuum, with a dipole correction, and relaxed. The change in the work of separation is the guest's energy on the faces less that in its lowest form at the interface (Rice and Wang's measure), so a positive one strengthens it and a negative one embrittles it. This is ideal brittle parting, with no plasticity, and it matters only as far as the guest gathers there. r²SCAN relaxed 4 of the potential's forms on the faces. The two materials stay joined at the cell's second interface.", "lab_check": "This sort missed its lab check, of the sign of a guest's effect on adhesion. With the guest in the lowest form that counted on either face, r²SCAN (in some cases r²SCAN+rVV10) had the right sign in 12 of 13 cases where it lowers a measured adhesion, and in 6 of 11 where it raises one (3 of 11 before we found values on oxides' faces unsound, and stopped counting them). With the guest kept on the wire's face those were 9 of 13 and 9 of 11. Most of the measurements are loose, and a bare face can be far more reactive than a real one.", "doubts": ["Some of these results are doubtful; see the notes after them."], "with_the_guest_on_the_face_of_the_wire": {"form": "in place of Mo, in the outermost plane of the face of Mo", "r²SCAN": {"site_without_the_guest": {"neighbours": "10 Mo at a mean 2.87 Å"}, "guest_to_neighbours_A": {"Mo": [2.74, 2.74, 2.75, 2.75, 2.76, 2.76, 3.14, 3.14, 3.14, 3.15]}, "largest_move_of_the_host_A": 0.03, "guest_Bader_charge_e": 0.45, "guest_Hirshfeld_moment_muB": 0.0, "change_in_work_function_eV": 0.02, "segregation_energy_eV": 0.02}, "PBEsol": {"guest_Hirshfeld_moment_muB": 0.0}, "RPBE": {"guest_Hirshfeld_moment_muB": 0.0}, "change_in_work_of_separation_eV_per_guest": {"r²SCAN": 0.21, "PBEsol": 0.18, "RPBE": 0.19}}, "with_the_guest_on_the_face_of_the_other_material": {"form": "added, 1.2 Å beyond the outermost plane of the face of AlN", "r²SCAN": {"guest_to_neighbours_A": {"N": [1.9, 1.91, 1.91]}, "largest_move_of_the_host_A": 0.37, "guest_Bader_charge_e": 2.04, "guest_Hirshfeld_moment_muB": 0.55, "change_in_work_function_eV": -0.94}, "PBEsol": {"guest_Hirshfeld_moment_muB": 0.31}, "RPBE": {"guest_Hirshfeld_moment_muB": 0.42}}, "notes_on_the_results": {"doubts": ["In r²SCAN, PBEsol and RPBE, on the faces, the cell without the guest is magnetic, and the guest can change its moments."]}}, "structure": {"about": "The lowest form at the interface, relaxed in r²SCAN, in Å, from the guest outwards. The interface is normal to z.", "cell": [[-2.729, 7.718, 0.0], [-10.914, 0.0, 0.0], [-1.044, -0.661, 23.784]], "atoms": "Ta 0.00 0.00 0.00; N -1.29 -0.55 1.82; N 1.44 0.93 1.75; Mo -2.72 0.07 -0.13; Mo 1.05 -2.52 -0.13; Al -0.38 0.99 2.56; Mo -0.90 -1.27 -2.31; Mo 2.79 0.07 -0.14; Mo -1.01 2.61 -0.10; Mo 0.89 1.33 -2.32; Mo 1.68 2.61 -0.12; Mo -1.75 -2.62 -0.12; Mo 1.84 -1.24 -2.27; Mo -1.84 1.30 -2.26; N 1.40 -2.16 2.02; Al -0.39 -2.15 2.49; N -1.27 2.51 2.04; Al 2.34 -0.62 2.50; Al -3.11 -0.61 2.50; Al 2.39 2.49 2.52; N -1.30 -3.70 1.88; Mo -3.62 -1.24 -2.28; N -3.97 0.95 1.77; Mo 3.62 1.31 -2.28; Mo 0.00 0.03 -4.51; N -0.34 0.94 4.42; Mo 0.01 3.91 -2.31; Mo 3.72 -2.61 -0.10; N 4.14 -0.57 1.82; Mo -3.77 2.59 -0.10; Al -3.06 2.50 2.54; N -0.39 -2.13 4.39; N -4.05 -2.16 2.02; N 2.37 -0.57 4.39; Al 2.36 -3.68 2.53; Mo -4.41 -2.51 -0.11; Mo 4.45 2.61 -0.10; Al -1.29 -0.59 5.01; Mo 4.57 -1.26 -2.30; Mo 0.91 -2.55 -4.53; Mo -2.73 3.88 -2.32; N 4.19 2.50 2.03; Mo 2.73 0.03 -4.53; Mo 2.73 3.89 -2.32; Mo -2.73 0.03 -4.53; Mo -4.58 1.32 -2.31; Al 1.45 0.95 5.03; Mo -0.92 2.60 -4.55; N -3.08 -0.58 4.39; Mo 5.43 0.00 -0.13; Al -3.10 -3.68 2.53; Mo -1.82 -2.54 -4.52; Mo 1.82 2.60 -4.51; N 2.36 2.49 4.40; Al 1.44 -2.13 4.98; Al -1.28 2.50 5.01; N 4.16 -3.70 1.88; N -3.10 2.49 4.42; Al 5.07 -2.14 2.49; N 2.38 -3.67 4.43; Mo 3.63 -2.54 -4.52; Al -1.29 -3.67 5.01; Mo -3.64 2.61 -4.51; Al -5.81 0.96 2.49; Al -4.01 0.95 5.02; N -3.08 -3.68 4.43; Al 4.18 -0.59 5.00; Al -4.02 -2.13 4.98; Mo -0.92 -1.25 -6.76; Mo 4.54 2.61 -4.55; Mo 0.91 1.31 -6.76; Al 4.18 2.49 4.99; N -1.29 -0.59 6.89; N 5.07 -2.13 4.39; Mo 5.46 0.03 -4.52; Mo -5.45 3.90 -2.30; Mo 1.81 -1.25 -6.75; Mo -1.82 1.32 -6.75; N 1.44 0.96 6.91; N -5.80 0.94 4.38; N 1.44 -2.13 6.87; N -1.29 2.48 6.90; Al 4.17 -3.67 5.01; Al -0.37 0.95 7.52; Mo -3.64 -1.25 -6.75; Mo 3.63 1.32 -6.75; Mo 0.00 3.88 -6.74; Al -0.36 -2.13 7.49; Al 2.37 -0.59 7.49; N -1.28 -3.67 6.90; N -4.02 0.95 6.90; N 4.17 -0.59 6.88; Al -3.09 -0.59 7.49; Mo 6.37 -2.55 -4.53; Mo 4.54 -1.25 -6.76; N -4.02 -2.13 6.87; Al 2.36 2.50 7.50; Mo -4.55 1.31 -6.76; Mo -2.73 3.89 -6.75; Mo 2.73 3.89 -6.76; N 4.16 2.48 6.89; Al -3.10 2.50 7.50; Al 2.36 -3.68 7.47; N 4.18 -3.67 6.89; Al -3.10 -3.68 7.47; Mo -0.01 0.04 -8.98; Al 5.10 -2.13 7.49; Mo 0.90 -2.55 -8.97; Mo 2.71 0.04 -9.00; Mo -0.90 2.59 -8.99; Mo -2.75 0.03 -9.00; N -0.36 0.94 9.43; Mo -1.82 -2.53 -8.96; Mo -5.46 3.88 -6.75; Mo 1.81 2.59 -8.98; Al -5.83 0.95 7.51; N -0.34 -2.12 9.38; N 2.39 -0.59 9.37; N -3.06 -0.59 9.37; Mo 3.64 -2.53 -8.96; N 2.35 2.51 9.40; Mo -3.65 2.59 -8.98; Al -1.27 -0.61 10.07; Al 1.46 0.95 10.03; N -3.11 2.51 9.40; N 2.36 -3.70 9.35; Al 1.49 -2.15 10.01; Al -1.30 2.48 10.02; Mo 4.56 2.60 -8.99; Mo 5.45 0.04 -8.98; N -3.10 -3.70 9.35; Al -1.31 -3.64 10.01; Al -4.00 0.95 10.03; N 5.12 -2.12 9.38; Al 4.18 -0.61 10.07; Al -3.96 -2.15 10.01; N -5.82 0.94 9.43; Mo 6.35 -2.55 -8.97; Mo -0.95 -1.32 -11.17; Mo 1.76 -1.25 -11.13; Mo -1.84 1.28 -11.15; Mo 0.90 1.35 -11.26; Al 4.15 -3.64 10.01; Mo 3.62 1.28 -11.15; Mo -3.69 -1.25 -11.13; Mo 0.03 3.95 -11.13; Mo -2.70 3.87 -11.15; Mo 4.50 -1.32 -11.17; Mo 2.76 3.87 -11.15; Mo -4.56 1.35 -11.26; Al -6.76 2.48 10.02; Mo -5.42 3.95 -11.13"}, "run_times": ["relaxations with the learned potential PET-MAD, which propose the guest's sites, 3 runs (128 to 152 atoms): 130 to 264 s each on 16 vCPUs (AMD EPYC).", "r²SCAN relaxation, 13 runs (128 to 152 atoms): 151 to 1,116 s each on 8 vCPUs (AMD EPYC, Intel Xeon).", "r²SCAN single point, with a search for lower electronic states, in the DFT code, 4 runs (128 to 152 atoms): 35 to 108 s each on one H200.", "PBEsol stresses of the perfect crystal, for its lattice, in the DFT code (1 atoms): 5 s on 16 vCPUs (AMD EPYC).", "PBEsol single point, with a search for lower electronic states, in the DFT code, 3 runs (128 to 152 atoms): 22 to 72 s each on one H200.", "PBEsol single point, with a search for lower electronic states, in the DFT code (128 atoms): 269 s on 16 vCPUs (AMD EPYC).", "RPBE stresses of the perfect crystal, for its lattice, in the DFT code (1 atoms): 4 s on 16 vCPUs (AMD EPYC).", "RPBE single point, with a search for lower electronic states, in the DFT code, 3 runs (128 to 152 atoms): 17 to 85 s each on one H200.", "RPBE single point, with a search for lower electronic states, in the DFT code (128 atoms): 164 s on 16 vCPUs (AMD EPYC).", "r²SCAN single point, with a search for lower electronic states, in the DFT code, 7 runs (152 atoms): 577 to 2,109 s each on 16 vCPUs (Intel Xeon).", "PBEsol single point, with a search for lower electronic states, in the DFT code, 4 runs (152 to 153 atoms): 23 to 87 s each on one H100.", "RPBE single point, with a search for lower electronic states, in the DFT code, 4 runs (152 to 153 atoms): 33 to 118 s each on one H100.", "r²SCAN relaxation (152 atoms): 31 s on one H200.", "r²SCAN relaxation, 5 runs (152 to 153 atoms): 38 to 75 s each on one H100.", "r²SCAN single point, with a search for lower electronic states, in the DFT code, 3 runs (152 to 153 atoms): 96 to 108 s each on one H100."]}